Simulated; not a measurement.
{"formula": "C11H19N3O6", "space_group": "P-1", "property": "Bader charges", "method": {"name": "r²SCAN+rVV10, with Bader's analysis of the density", "program": "our DFT code", "known_error": "In our tests on over 100 crystals, our DFT code's and VASP's mean charges of an element differed by 0.01 e in the median, and by about 0.3 e at most, in perchlorates, where our DFT code's match a calculation with all the electrons."}, "notes": ["Sites are numbered by element in the order of the structure's list, and are given only where an element's atoms differ by 0.05 e or more.", "A Bader charge is not an oxidation state: in a salt it's usually smaller, and in an alloy it also counts how the atoms share the space.", "Our own script averages the atoms' charges, and gives any maximum of the density on a bond between two like atoms of a non-metal or metalloid to those atoms.", "The remaining notes are on the crystal's structure and ground state.", "In a crystal of molecules, the gap in r²SCAN+rVV10 was typically 35 to 45% narrower than by G₀W₀ in our tests."], "values": {"mean_charges_e": {"C": 0.52, "H": 0.29, "O": -1.27, "N": -1.2}, "charges_of_unlike_sites_e": {"C1": -0.03, "C2": 0.29, "C3": -0.03, "C4": 0.58, "C5": 0.29, "C6": 1.75, "C7": 0.3, "C8": -0.03, "C9": 1.74, "C10": 0.54, "C11": 0.29, "H1": 0.08, "H2": 0.07, "H3": 0.53, "H4": 0.07, "H5": 0.08, "H6": 0.53, "H7": 0.1, "H8": 0.08, "H9": 0.63, "H10": 0.07, "H11": 0.64, "H12": 0.08, "H13": 0.53, "H14": 0.11, "H15": 0.62, "H16": 0.08, "H17": 0.09, "H18": 0.53, "H19": 0.64, "N1": -1.16, "N2": -1.29, "N3": -1.14}, "mean_basin_volumes_Å3": {"C": 8.5, "H": 4.4, "O": 17.8, "N": 12.1}}, "structure": {"cell": {"a": 6.95, "b": 9.78, "c": 11.193, "alpha": 63.41, "beta": 77.47, "gamma": 71.13}, "sites": [["C", "2i", 0.0052, 0.2654, 0.2245], ["C", "2i", 0.0176, 0.707, 0.2015], ["C", "2i", 0.0928, 0.1803, 0.3462], ["C", "2i", 0.1348, 0.2778, 0.108], ["C", "2i", 0.2023, 0.5804, 0.1853], ["C", "2i", 0.2179, 0.6498, 0.7839], ["C", "2i", 0.2406, 0.8468, 0.2161], ["C", "2i", 0.302, 0.1146, 0.3463], ["C", "2i", 0.3534, 0.9385, 0.781], ["C", "2i", 0.4183, 0.1351, 0.224], ["C", "2i", 0.4263, 0.724, 0.1946], ["H", "2i", -0.0021, 0.1661, 0.4395], ["H", "2i", 0.0251, 0.1965, 0.8952], ["H", "2i", 0.0635, 0.1366, 0.7041], ["H", "2i", 0.0713, 0.3451, 0.0115], ["H", "2i", 0.1102, 0.3444, 0.7456], ["H", "2i", 0.101, 0.6871, 0.3792], ["H", "2i", 0.1749, 0.5312, 0.1225], ["H", "2i", 0.1937, 0.9457, 0.1216], ["H", "2i", 0.2185, 0.5934, 0.5796], ["H", "2i", 0.2451, 0.485, 0.2826], ["H", "2i", 0.2513, 0.458, 0.5315], ["H", "2i", 0.2742, 0.8902, 0.2815], ["H", "2i", 0.3455, 0.7381, 0.0222], ["H", "2i", 0.3729, 0.0481, 0.4398], ["H", "2i", 0.3777, 0.1873, 0.5751], ["H", "2i", 0.4516, 0.2201, 0.8643], ["H", "2i", 0.4792, 0.6305, 0.2898], ["H", "2i", 0.5057, 0.5602, 0.1081], ["H", "2i", 0.4904, 0.7053, 0.5392], ["O", "2i", 0.1569, 0.5587, 0.5303], ["O", "2i", 0.2528, 0.9157, 0.892], ["O", "2i", 0.2877, 0.5859, 0.8963], ["O", "2i", 0.2781, 0.024, 0.6685], ["O", "2i", 0.3197, 0.6424, 0.6776], ["O", "2i", 0.4218, 0.2842, 0.5437], ["N", "2i", 0.0657, 0.7759, 0.2822], ["N", "2i", 0.3354, 0.2148, 0.1064], ["N", "2i", 0.3778, 0.6499, 0.1183]], "relaxed_in": "r²SCAN+rVV10", "starting_structure": "a measured one from the Crystallography Open Database"}, "ground_state": {"method": "r²SCAN+rVV10", "program": "our DFT code", "energy_above_hull_meV_per_atom": 133, "magnetic_order": "none"}, "run_times": {"this_property": ["Our DFT code, r²SCAN+rVV10 single point with Bader charges (78 atoms, 72 k-points): 41 s on 16 vCPUs (Intel Xeon)."]}}